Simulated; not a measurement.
{"material": "ZrO2 with Sc on 6.25% of the cation sites, compensating vacancies on 1.56% of the O sites and uncompensated vacancies on 1.56% of the O sites, stress-free", "wanted": "its permittivity, stiffness and piezoelectric constants", "series": ["ZrO2 with 2 Sc on cation sites, 1 anion vacancy and n uncompensated anion vacancies, in a cell of 32 formula units, stress-free: the number n changes", "Fluorite oxides with 2 Sc on cation sites, 1 anion vacancy and 1 uncompensated anion vacancy, in a cell of 32 formula units, stress-free: the host changes", "ZrO2 with 2 X on cation sites, 1 anion vacancy and 1 uncompensated anion vacancy, in a cell of 32 formula units, stress-free: the element X changes"], "method": "Plane-wave PAW DFT in our DFT code, at 0 K, in a neutral periodic cell of 32 formula units, Zr30Sc2O62, with a smooth cutoff centred at 570 eV (510 in HSE06). Structures were searched with the learned potential PET-MAD, and relaxed on the forces of r²SCAN+rVV10. The cations are in one fixed quasi-random arrangement. Vacancies and guest anions are on the lowest sites that a search of each stress-free phase found. The search for the tetragonal phase leans against forms in which Hf and Zr lose their eighth bond, so such a form can lie lower. The cell's edges are relaxed and its angles held, but for the monoclinic one. Values in r²SCAN, PBEsol, LDA and HSE06 are each relaxed again in that functional, on its own lattice. Gaps are between the last filled and the first empty level on four k-points that include Γ, after a search for lower electronic states. Optical permittivities and Born charges are by perturbation theory, on k-points that our DFT code refines. The ions' harmonic response, the stiffness and the Berry phases are by finite differences on the k-point (¼, ¼, ¼), and in HSE06 on those four points.", "definitions": "Permittivities are relative and at fixed strain, stiffnesses are at fixed field, and piezoelectric constants are the proper ones. All are those of one domain, with no part from moving walls, hopping defects or a change of phase. Axes 1, 2 and 3 are x, y and z, which lie along or near each cell's a, b and c. In the polar phase a is the long axis, and c points along the polarisation as counted from the fluorite structure. The tetragonal phase has a cell like the fluorite's, and its fourfold axis is that of its largest shift, which is usually a. d33f is along c, with the plane across it clamped. A mean is a third of the trace. The effective polar frequency is that at which one vibration with all the Born charges' strength would give the ions' part of the permittivity. The shifts are means along axis 3, for a field or a strain along it, and linearity is tested only there. Coordinations are Hoppe's effective ones.", "known_errors": ["Mean errors of r²SCAN+rVV10 against measurements at room temperature, with marks that were set beforehand: monoclinic and polar fluorites' static permittivity, 17% on 4 values (mark 25%); bulk yttria-stabilised zirconia's static permittivity, 21% on 4 values (mark 20%) and 44% on 1 change with doping, which misses; doped tetragonal and cubic films' static permittivity, 41% on 6 values (mark 25%), which misses; yttria-stabilised zirconia's optical permittivity, 9% on 1 value (mark 10%).", "For HfO2 and its alloys alone, the sizes were off by these amounts: static permittivity −31 to +145% (8 values).", "For ZrO2 and its alloys alone, the sizes were off by these amounts: static permittivity −11 to +27% (6 values); optical permittivity +9% (1 value).", "Laboratories differ by up to about half on these permittivities. Stiffnesses, piezoelectric constants, strained films and uncompensated vacancies weren't checked against measurements.", "Against denser k-meshes, in one or two doped cells, the semilocal permittivities, stiffnesses and e33 moved by 0.2% at most, and the shears' e by under 2%, but the one k-point splits tetragonal HfO2's two equal principal values by up to 6%.", "In 16 polar cells VASP, along our DFT code's patterns of shifts, differed on average by 2.9% in the ions' part of ε33, 3.7% in e33 and 0.6% in C33.", "In 3 doped hafnias, the standard deviation between two or three quasi-random arrangements was 0 to 2% in the monoclinic phase's mean static permittivity, 1 to 5% in the polar one's, 18 to 39% in the tetragonal one's and 7 to 43% in e33.", "In 5 doped zirconias, the standard deviation between two or three quasi-random arrangements was 0 to 1% in the monoclinic phase's mean static permittivity, 1 to 10% in the polar one's, 2 to 7% in the tetragonal one's and 3 to 32% in e33."], "phases": {"polar orthorhombic (Pca2₁)": {"mean_static_permittivity": {"r²SCAN+rVV10": 25.2, "r²SCAN": 26.0, "PBEsol": 26.6, "LDA": 25.1, "HSE06": 24.9}, "static_permittivity_11_22_33": {"r²SCAN+rVV10": [21.2, 26.3, 28.3], "r²SCAN": [21.6, 27.2, 29.0], "PBEsol": [22.4, 28.2, 29.2], "LDA": [21.2, 26.4, 27.8], "HSE06": [20.8, 26.0, 27.9]}, "mean_optical_permittivity": {"r²SCAN+rVV10": 5.21, "r²SCAN": 5.18, "PBEsol": 5.7, "LDA": 5.7, "HSE06": 4.8}, "e33_C_per_m2": {"r²SCAN+rVV10": -1.6, "r²SCAN": -1.4, "PBEsol": -1.52, "LDA": -1.78, "HSE06": -1.29}, "e31_C_per_m2": {"r²SCAN+rVV10": -1.22, "r²SCAN": -1.46, "PBEsol": -1.13, "LDA": -0.73, "HSE06": -1.51}, "e32_C_per_m2": {"r²SCAN+rVV10": -1.62, "r²SCAN": -1.59, "PBEsol": -1.53, "LDA": -1.46, "HSE06": -1.47}, "e15_C_per_m2": {"r²SCAN+rVV10": -0.16, "r²SCAN": -0.21, "PBEsol": -0.17, "LDA": -0.08, "HSE06": -0.22}, "e24_C_per_m2": {"r²SCAN+rVV10": 0.75, "r²SCAN": 0.75, "PBEsol": 0.8, "LDA": 0.84, "HSE06": 0.67}, "d33_pm_per_V": {"r²SCAN+rVV10": -3.0, "r²SCAN": -2.2, "PBEsol": -3.0, "LDA": -4.1, "HSE06": -1.8}, "d31_pm_per_V": {"r²SCAN+rVV10": -1.3, "r²SCAN": -2.6, "PBEsol": -1.1, "LDA": 0.7, "HSE06": -3.0}, "d32_pm_per_V": {"r²SCAN+rVV10": -2.8, "r²SCAN": -2.6, "PBEsol": -2.8, "LDA": -2.7, "HSE06": -2.1}, "d15_pm_per_V": {"r²SCAN+rVV10": -2.0, "r²SCAN": -2.8, "PBEsol": -2.2, "LDA": -1.0, "HSE06": -3.0}, "d24_pm_per_V": {"r²SCAN+rVV10": 9.6, "r²SCAN": 9.7, "PBEsol": 11.0, "LDA": 11.1, "HSE06": 8.3}, "d33f_pm_per_V": {"r²SCAN+rVV10": -4.35, "r²SCAN": -3.76, "PBEsol": -4.29, "LDA": -4.85, "HSE06": -3.31}, "C11_C22_C33_GPa": {"r²SCAN+rVV10": [360, 372, 367], "r²SCAN": [341, 371, 371], "PBEsol": [349, 359, 355], "LDA": [381, 376, 366], "HSE06": [339, 386, 387]}, "C23_C13_C12_GPa": {"r²SCAN+rVV10": [125, 112, 145], "r²SCAN": [125, 105, 135], "PBEsol": [124, 113, 143], "LDA": [132, 130, 162], "HSE06": [128, 102, 133]}, "C44_C55_C66_GPa": {"r²SCAN+rVV10": [79, 81, 111], "r²SCAN": [77, 75, 106], "PBEsol": [73, 77, 105], "LDA": [77, 85, 113], "HSE06": [81, 74, 107]}, "Hill_bulk_and_shear_moduli_GPa": {"r²SCAN+rVV10": [207, 100], "r²SCAN": [201, 98], "PBEsol": [202, 95], "LDA": [219, 100], "HSE06": [204, 100]}, "gap_eV": {"r²SCAN+rVV10": 1.56, "r²SCAN": 1.6, "PBEsol": 1.32, "LDA": 1.25, "HSE06": 2.28}, "lattice_constants_A": {"r²SCAN+rVV10": [5.256, 5.057, 5.087], "r²SCAN": [5.27, 5.068, 5.101], "PBEsol": [5.241, 5.046, 5.074], "LDA": [5.197, 5.011, 5.034], "HSE06": [5.253, 5.054, 5.087]}, "what_explains_them_in_r²SCAN+rVV10": {"volume_per_cation_site_A3": 33.8, "density_g_per_cm3": 5.862, "by_element": {"Sc": {"coordination": 6.2, "bond_A": 2.137, "bader_charge_e": 2.11, "mean_born_charge_e": 4.02, "shift_against_O_pm_per_MV_per_cm": 1.17, "shift_against_O_pm_per_percent_of_strain": -1.49}, "Zr": {"coordination": 6.6, "bond_A": 2.142, "bader_charge_e": 2.65, "mean_born_charge_e": 5.29, "shift_against_O_pm_per_MV_per_cm": 0.97, "shift_against_O_pm_per_percent_of_strain": -1.17}, "O": {"coordination": 3.4, "bond_A": 2.141, "bader_charge_e": -1.35, "mean_born_charge_e": -2.69}}, "largest_shear_stress_that_the_held_shape_leaves_GPa": 0.6, "anions'_mean_polar_shift_A": 0.273, "vacancies'_and_guest_anions'_sites": [{"what": "anion vacancy", "bonded_sites": ["Sc", "Zr", "Zr"], "nearest_dopant_A": 2.0, "nearest_vacancy_A": 4.2}, {"what": "anion vacancy", "bonded_sites": ["Zr", "Zr", "Zr", "Zr"], "nearest_dopant_A": 5.6, "nearest_vacancy_A": 4.2}], "effective_polar_frequency_per_cm": 304, "ions'_part_of_the_permittivity_33": {"linear": 23.1, "between fields of ±1 MV/cm": 23.2}, "with_the_ions_clamped": {"e33_C_per_m2": 0.61, "C33_GPa": 414}, "ions'_part_of_e33_C_per_m2": {"linear": -2.22, "between strains of ±0.5%": -2.22}}}, "tetragonal (P4₂/nmc)": {"mean_static_permittivity": {"r²SCAN+rVV10": 42.7, "r²SCAN": 48.6, "PBEsol": 46.5, "LDA": 37.9, "HSE06": 45.9}, "static_permittivity's_principal_values": {"r²SCAN+rVV10": [20.1, 52.6, 55.5], "r²SCAN": [19.9, 59.6, 66.2], "PBEsol": [21.6, 56.3, 61.6], "LDA": [22.1, 44.9, 46.7], "HSE06": [20.1, 55.4, 62.1]}, "mean_optical_permittivity": {"r²SCAN+rVV10": 5.27, "r²SCAN": 5.23, "PBEsol": 5.79, "LDA": 5.85, "HSE06": 4.85}, "Hill_bulk_and_shear_moduli_GPa": {"r²SCAN+rVV10": [190, 72]}, "gap_eV": {"r²SCAN+rVV10": 1.44, "r²SCAN": 1.48, "PBEsol": 1.12, "LDA": 1.03, "HSE06": 2.14}, "lattice_constants_A": {"r²SCAN+rVV10": [5.175, 5.076, 5.076], "r²SCAN": [5.199, 5.087, 5.087], "PBEsol": [5.154, 5.063, 5.064], "LDA": [5.091, 5.025, 5.025], "HSE06": [5.176, 5.07, 5.07]}, "share_of_Hf_and_Zr_with_eight_bonds_of_those_that_vacancies_allow": {"r²SCAN+rVV10": 1.0, "r²SCAN": 1.0, "PBEsol": 1.0, "LDA": 1.0, "HSE06": 1.0}, "what_explains_them_in_r²SCAN+rVV10": {"volume_per_cation_site_A3": 33.33, "density_g_per_cm3": 5.945, "by_element": {"Sc": {"coordination": 6.3, "bond_A": 2.147, "bader_charge_e": 2.13, "mean_born_charge_e": 4.03, "shift_against_O_pm_per_MV_per_cm": 1.99}, "Zr": {"coordination": 6.6, "bond_A": 2.155, "bader_charge_e": 2.65, "mean_born_charge_e": 5.37, "shift_against_O_pm_per_MV_per_cm": 1.89}, "O": {"coordination": 3.4, "bond_A": 2.155, "bader_charge_e": -1.35, "mean_born_charge_e": -2.73}}, "largest_shear_stress_that_the_held_shape_leaves_GPa": 0.6, "anions'_mean_tetragonal_shift_along_a_b_c_A": [0.24, 0.01, 0.01], "vacancies'_and_guest_anions'_sites": [{"what": "anion vacancy", "bonded_sites": ["Sc", "Zr", "Zr", "Zr"], "nearest_dopant_A": 2.1, "nearest_vacancy_A": 3.6}, {"what": "anion vacancy", "bonded_sites": ["Zr", "Zr", "Zr", "Zr"], "nearest_dopant_A": 4.3, "nearest_vacancy_A": 3.6}], "effective_polar_frequency_per_cm": 224, "ions'_part_of_the_permittivity_33": {"linear": 47.7, "between fields of ±1 MV/cm": 47.7}}}, "monoclinic (P2₁/c)": {"mean_static_permittivity": {"r²SCAN+rVV10": 19.4, "r²SCAN": 19.8, "PBEsol": 20.3, "LDA": 19.2, "HSE06": 18.9}, "static_permittivity's_principal_values": {"r²SCAN+rVV10": [16.3, 20.3, 21.7], "r²SCAN": [16.7, 20.6, 22.0], "PBEsol": [17.1, 21.2, 22.8], "LDA": [16.1, 20.0, 21.6], "HSE06": [16.4, 19.5, 20.9]}, "mean_optical_permittivity": {"r²SCAN+rVV10": 5.01, "r²SCAN": 4.97, "PBEsol": 5.45, "LDA": 5.46, "HSE06": 4.61}, "Hill_bulk_and_shear_moduli_GPa": {"r²SCAN+rVV10": [167, 88]}, "gap_eV": {"r²SCAN+rVV10": 1.64, "r²SCAN": 1.66, "PBEsol": 1.35, "LDA": 1.29, "HSE06": 2.29}, "lattice_constants_A": {"r²SCAN+rVV10": [5.284, 5.133, 5.22], "r²SCAN": [5.323, 5.157, 5.214], "PBEsol": [5.287, 5.131, 5.201], "LDA": [5.233, 5.088, 5.17], "HSE06": [5.316, 5.153, 5.188]}, "what_explains_them_in_r²SCAN+rVV10": {"angles_deg": [90.0, 90.0, 99.1], "volume_per_cation_site_A3": 34.95, "density_g_per_cm3": 5.67, "by_element": {"Sc": {"coordination": 6.3, "bond_A": 2.131, "bader_charge_e": 2.11, "mean_born_charge_e": 3.97, "shift_against_O_pm_per_MV_per_cm": 0.57}, "Zr": {"coordination": 6.5, "bond_A": 2.137, "bader_charge_e": 2.64, "mean_born_charge_e": 5.21, "shift_against_O_pm_per_MV_per_cm": 0.56}, "O": {"coordination": 3.4, "bond_A": 2.138, "bader_charge_e": -1.34, "mean_born_charge_e": -2.65}}, "largest_shear_stress_that_the_held_shape_leaves_GPa": 0.3, "vacancies'_and_guest_anions'_sites": [{"what": "anion vacancy", "bonded_sites": ["Zr", "Zr", "Zr", "Zr"], "nearest_dopant_A": 4.3, "nearest_vacancy_A": 4.1}, {"what": "anion vacancy", "bonded_sites": ["Sc", "Zr", "Zr"], "nearest_dopant_A": 2.0, "nearest_vacancy_A": 4.1}], "effective_polar_frequency_per_cm": 352, "ions'_part_of_the_permittivity_33": {"linear": 15.2, "between fields of ±1 MV/cm": 15.2}}}}, "changes": {"from": "ZrO2 with Sc on 6.25% of the cation sites and compensating vacancies on 1.56% of the O sites, stress-free", "the polar phase's mean static permittivity": {"r²SCAN+rVV10": 0.3, "r²SCAN": 0.4, "PBEsol": 0.4, "LDA": 0.6, "HSE06": 0.3, "methods_agree_on_the_sign": "yes"}, "the polar phase's e33, in C/m²": {"r²SCAN+rVV10": -0.17, "r²SCAN": -0.15, "PBEsol": -0.17, "LDA": -0.21, "HSE06": -0.11, "methods_agree_on_the_sign": "yes"}, "the polar phase's d33 with its plane clamped, in pm/V": {"r²SCAN+rVV10": -0.58, "r²SCAN": -0.47, "PBEsol": -0.6, "LDA": -0.72, "HSE06": -0.32, "methods_agree_on_the_sign": "yes"}, "the tetragonal phase's mean static permittivity": {"r²SCAN+rVV10": -1.4, "r²SCAN": -2.5, "PBEsol": -1.0, "LDA": 0.1, "HSE06": -1.7, "methods_agree_on_the_sign": "too close to tell"}, "the monoclinic phase's mean static permittivity": {"r²SCAN+rVV10": 0.1, "r²SCAN": 0.1, "PBEsol": 0.1, "LDA": 0.1, "HSE06": 0.0, "methods_agree_on_the_sign": "too close to tell"}}, "r²SCAN+rVV10_structure_of_the_polar_phase": {"cell_A": [[10.512, 0.0, 0.0], [0.0, 10.114, 0.0], [0.0, 0.0, 10.174]], "fractional_positions": {"Sc": "0.9841 0.9944 0.9976; 0.7760 0.4717 0.7398", "Zr": "0.9842 0.9908 0.5025; 0.0134 0.7571 0.7551; 0.0157 0.7603 0.2498; 0.9815 0.4926 0.9979; 0.9846 0.4916 0.4988; 0.0169 0.2562 0.7526; 0.0159 0.2572 0.2470; 0.7659 0.9891 0.7508; 0.7683 0.9948 0.2524; 0.7416 0.7677 0.0151; 0.7361 0.7570 0.4998; 0.7656 0.4916 0.2511; 0.7369 0.2582 0.0010; 0.7347 0.2572 0.4986; 0.4856 0.9915 0.9954; 0.4863 0.9950 0.4993; 0.4953 0.7659 0.7340; 0.5147 0.7589 0.2504; 0.4871 0.4924 0.0016; 0.4874 0.4893 0.5024; 0.5180 0.2611 0.7522; 0.5148 0.2583 0.2491; 0.2608 0.9945 0.7499; 0.2654 0.9913 0.2494; 0.2317 0.7600 0.0008; 0.2311 0.7570 0.4987; 0.2675 0.4908 0.7538; 0.2656 0.4910 0.2498; 0.2332 0.2583 0.0028; 0.2343 0.2575 0.5001", "O": "0.8610 0.8539 0.8762; 0.8829 0.8534 0.6264; 0.8673 0.8564 0.3765; 0.8826 0.8572 0.1287; 0.9123 0.5971 0.8252; 0.8172 0.5887 0.5678; 0.9340 0.5908 0.3200; 0.8153 0.5923 0.0723; 0.8718 0.3482 0.8743; 0.8861 0.3513 0.6226; 0.8653 0.3560 0.3733; 0.8844 0.3597 0.1242; 0.9333 0.0864 0.8127; 0.8131 0.0860 0.5686; 0.9338 0.0921 0.3251; 0.8178 0.0937 0.0746; 0.6152 0.8640 0.8720; 0.6266 0.8937 0.6251; 0.6162 0.8929 0.3742; 0.6340 0.8997 0.1252; 0.5733 0.6563 0.5799; 0.6833 0.6608 0.3204; 0.5727 0.6594 0.0705; 0.6216 0.3992 0.8735; 0.6344 0.3907 0.6231; 0.6157 0.3950 0.3743; 0.6347 0.3924 0.1253; 0.6806 0.1536 0.8244; 0.5654 0.1623 0.5702; 0.6820 0.1606 0.3201; 0.5649 0.1598 0.0673; 0.3592 0.8557 0.8657; 0.3658 0.8565 0.3796; 0.3865 0.8559 0.1218; 0.4404 0.5930 0.8249; 0.3278 0.6052 0.5852; 0.4333 0.5930 0.3262; 0.3191 0.5926 0.0731; 0.3693 0.3562 0.8758; 0.3841 0.3577 0.6253; 0.3665 0.3577 0.3765; 0.3833 0.3563 0.1258; 0.4361 0.0874 0.8165; 0.3158 0.0850 0.5676; 0.4334 0.0903 0.3166; 0.3185 0.0878 0.0662; 0.1132 0.8929 0.8753; 0.1371 0.8899 0.6256; 0.1153 0.8949 0.3756; 0.1366 0.8910 0.1274; 0.1776 0.6546 0.8244; 0.0671 0.6568 0.5738; 0.1825 0.6578 0.3226; 0.0655 0.6596 0.0703; 0.1170 0.3966 0.8751; 0.1369 0.3949 0.6247; 0.1162 0.3919 0.3745; 0.1340 0.3964 0.1249; 0.1863 0.1644 0.8199; 0.0686 0.1576 0.5711; 0.1849 0.1600 0.3187; 0.0688 0.1610 0.0701"}}, "run_times": ["one phase's search with PET-MAD, and its r²SCAN+rVV10 relaxations in our DFT code, 6 runs (95 atoms): 505 to 1,779 s each on 4 vCPUs (AMD EPYC).", "r²SCAN+rVV10 single points in our DFT code with a vacancy on each distinct site, and relaxations with steps from PET-MAD, 3 runs (94 atoms): 1,774 to 2,660 s each on 8 vCPUs (AMD EPYC, Intel Xeon).", "r²SCAN+rVV10 relaxations and responses to fields and strains, for 3 phases, in our DFT code (94 atoms): 208 s on one H200.", "the phases relaxed again in r²SCAN, in our DFT code, with steps from PET-MAD (94 atoms): 300 s on 8 vCPUs (AMD EPYC).", "r²SCAN relaxations and responses to fields and strains, for 3 phases, in our DFT code (94 atoms): 115 s on one H200.", "the phases relaxed again in PBEsol, in our DFT code, with steps from PET-MAD (94 atoms): 303 s on 8 vCPUs (AMD EPYC).", "PBEsol relaxations and responses to fields and strains, for 3 phases, in our DFT code (94 atoms): 79 s on one H200.", "the phases relaxed again in LDA, in our DFT code, with steps from PET-MAD (94 atoms): 274 s on 8 vCPUs (AMD EPYC).", "LDA relaxations and responses to fields and strains, for 3 phases, in our DFT code (94 atoms): 77 s on one H200.", "HSE06 relaxations and responses to fields and strains, for 3 phases, in our DFT code (94 atoms): 369 s on one H200."]}